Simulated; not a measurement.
{"formula": "Ba2AmB6O12", "space_group": "R-3", "property": "magnetic ordering temperature, exchange couplings and magnons", "method": {"name": "r²SCAN fit to collinear orders' energies, with a classical Monte Carlo", "program": "The DFT code and UppASD 6.0.2", "known_error": "Our tests had too few crystals with such spins to give its error."}, "notes": ["These values belong to the calculated collinear order, which may well not be the real one, and another order would have others.", "The couplings are from the energies of collinear orders, with the relaxed crystal held. 6 runs were made, in cells of up to 42 atoms. The k-meshes have 32 to 36 points.", "The Curie–Weiss temperature is much rougher than an ordering temperature, and can have the wrong sign where couplings compete.", "With the same couplings, quantum spins S would have mean-field and Curie–Weiss temperatures (S + 1)/S times as large as these classical ones.", "The remaining notes are on the crystal's structure and ground state.", "Nearly all the compounds of Am from which the hull is built are copies of like elements' compounds, so a missing competing phase is likelier than usual.", "A partly filled 5f shell has several states in r²SCAN, and a calculation can end in one that is up to 0.1 eV per atom above the lowest, with another gap and another ranking of the magnetic orders. In our tests against measurement, r²SCAN bound trivalent americium too weakly, by about 0.8 eV for each Am atom, and tetravalent by 0.4. So it can make americium divalent where it really isn't.", "The ground state's moments on americium are the spins alone, without the orbital moments that spin–orbit coupling brings. In trivalent americium, the usual kind, the orbital moment cancels the spin, so americium may really have no moment.", "r²SCAN puts the filled 5f levels of americium too high and the empty ones too low, so the real gap may be much wider than r²SCAN's, as it was by 1.5 to 2 eV in our tests of three dioxides.", "With spin–orbit coupling a gap in r²SCAN is usually too narrow, so it needn't be nearer the real one than the gap without.", "r²SCAN can choose the wrong magnetic order, or give one to a crystal that really has none."], "caution": "Some of these results are doubtful; see the notes after them.", "values": {"curie_temperature_K": null}, "structure": {"cell": {"a": 7.223, "c": 18.6}, "sites": [["Ba", "6c", 0, 0, 0.2041], ["Am", "3a", 0, 0, 0], ["B", "18f", 0.0401, 0.2141, 0.5802], ["O", "18f", -0.0051, 0.7391, 0.0915], ["O", "18f", 0.0385, 0.2075, 0.4177]], "relaxed_in": "r²SCAN", "starting_structure": "a guess, made by putting other elements into another crystal's structure, with its cell estimated from like compounds, by learned potentials and a fit to DFT's volumes"}, "ground_state": {"method": "r²SCAN", "program": "dft", "energy_above_hull_meV_per_atom": 29, "magnetic_order": "ferromagnetic", "kind_of_order_is_decided_in_this_method": false}, "notes_on_the_results": {"notes": ["The fit is too poor for any of the figures below to be given as a value. Such a misfit comes from couplings of more than two spins, from orbitals that are filled differently in different orders, or from longer couplings than could be fitted.", "They are fitted to E = −Σ J e·e over pairs of unit vectors, so a positive J favours parallel spins. There are 2 couplings, out to 7.5 Å, which take in those of longer bonds. Of the couplings, 1 is too small to tell from none, and taken as none. The fit misses the energies by 0.01 meV per spin, where those energies span 0.07 meV per spin. The spins are Am 7.0 μB, by the orders' net moments. Spin–orbit coupling is left out, and the functional describes the f moments of Am badly, so what follows may be far from the truth.", "The chief couplings in meV, each with the first atom's number of such neighbours: Am–Am +0.01 (6 at 7.22 Å).", "All of one atom's couplings add up to: Am +0.09 meV.", "In the model this order is stable against every small turn, so no spiral, canting or other order lies lower.", "In a classical Monte Carlo (UppASD) it orders at 0.17 K, against 0.34 K in mean field. In one direction its order has next to no stiffness, since its layers or chains are hardly coupled or since couplings cancel, and a lone layer or chain of such spins never quite orders. So the Monte Carlo's figure is only an estimate: the temperature at which the order spreads across the finite sample that was simulated, or across one of its layers. Whether and where the real crystal orders would depend on its anisotropy and on quantum fluctuations, which are left out. The Curie–Weiss temperature is +0.34 K for these classical spins.", "Magnons, by UppASD's linear spin-wave theory without anisotropy: their band is 0.04 meV wide, and some spins twist almost freely, at least in one direction, so no stiffness is given for the long waves.", "The remaining notes are on the crystal's structure and ground state.", "The magnetic order is undecided, since the lowest states are too close to rank with confidence. The spins lie 7.2 Å or more apart and hardly couple, so they would be paramagnetic at all but the lowest temperatures.", "The gap depends on the order: in r²SCAN and on the same k-points, another state, with opposed spins and no net moment, has a gap that is 0.08 eV wider."]}, "run_times": {"this_property": ["r²SCAN single point, 6 runs (42 atoms, spin-polarised): from 31 s (32 k-points) to 91 s (36 k-points) on 16 vCPUs (Intel Xeon), summing to 5.8 min.", "UppASD, classical Heisenberg Monte Carlo temperature scan with the model's ground state and spin waves (1 spin and 3 couplings per cell, supercells of some thousands of spins): 32 s on 16 vCPUs (AMD EPYC).", "Together these used 1.7 vCPU-hours."]}}